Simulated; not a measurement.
{"formula": "MgP6N12H4", "space_group": "Cmce", "property": "effective masses", "method": {"name": "r²SCAN without spin–orbit coupling or phonons, as the bare bands' conductivity masses, averaged over each edge's carriers at 300 K", "program": "The DFT code and BoltzTraP2 26.3.1", "known_error": "In our tests against HSE06 with spin–orbit coupling, r²SCAN's mean masses were 8% off for the electrons of 12 semiconductors and 13% off for the holes of nine, which were mostly too light."}, "notes": ["A carrier's mass is the harmonic mean over directions.", "The distance to the next band is the least at one k-point, among the states within 0.1 eV of the edge.", "Coordinates of k are in the reciprocal axes of the conventional cell.", "The remaining notes are on the crystal's structure and ground state.", "The gap in r²SCAN is typically 20 to 30% too narrow, by our tests."], "structure": {"cell": {"a": 8.441, "b": 4.838, "c": 21.483}, "sites": [["Mg", "4a", 0, 0, 0], ["P", "8f", 0, 0.0965, 0.2889], ["P", "16g", 0.1646, 0.0041, 0.413], ["N", "8f", 0, 0.0772, 0.774], ["N", "8f", 0, 0.13, 0.4377], ["N", "16g", 0.1525, 0.0212, 0.3343], ["N", "16g", 0.1844, 0.1844, 0.0658], ["H", "16g", 0.2398, 0.0154, 0.1872]], "relaxed_in": "r²SCAN", "starting_structure": "a calculated one from the Materials Project"}, "values": {"electron_mass_mₑ": 0.62, "electron_masses_by_direction_mₑ": {"along b": 0.47, "along c": 0.54, "along a": 1.2}, "electron_density_of_states_mass_mₑ": 0.67, "effective_density_of_conduction_states_at_300_K_per_cm3": 1.4e+19, "conduction_bottom_at": "Γ", "distance_to_the_next_conduction_band_eV": 0.13, "hole_mass_mₑ": 2.2, "hole_masses_by_direction_mₑ": {"along c": 1.2, "along a": 2.4, "along b": 7.2}, "hole_density_of_states_mass_mₑ": 3.9, "effective_density_of_valence_states_at_300_K_per_cm3": 2e+20, "valence_top_at": "near k = (0, 0.63, 0)", "distance_to_the_next_valence_band_eV": 0.0}, "ground_state": {"method": "r²SCAN", "program": "dft", "energy_above_hull_meV_per_atom": 0, "magnetic_order": "none"}, "run_times": {"this_property": ["r²SCAN single point with band energies, 6 runs (46 atoms, 24 k-points): from 11 s (bands at 39 k-points) to 1.8 min (bands at 254 k-points) on 16 vCPUs, summing to 5.7 min.", "r²SCAN single point with band energies (46 atoms, 24 k-points, bands at 1 k-point): 14 s on 4 vCPUs (AMD EPYC).", "BoltzTraP2, band interpolation and Boltzmann transport (46 atoms, 9 bands, 710 irreducible k-points): 18 s on 4 vCPUs (Intel Xeon).", "Together these used 94 vCPU-minutes."]}}